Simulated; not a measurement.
{"formula": "Cs2GeS3", "space_group": "C2/m", "property": "refractive index and optical absorption", "method": {"name": "r²SCAN+rVV10 by independent particles, moved to HSE06's gap, without excitons, local fields, phonons or spin–orbit coupling", "program": "dft", "known_error": "In our tests on 54 crystals with direct gaps over 1.2 eV, it missed the refractive index measured below the gap by 3% on average, while Abbe numbers were about a quarter too high, and absorption near the edge was often only half the measured."}, "notes": ["The onsets share the error of HSE06's gap. In our tests on 150 semiconductors to which it gave 1 to 4 eV, HSE06 missed the measured gap by 0.3 eV on average, and was up to about 1 eV too narrow in ionic ones.", "Coordinates of k are in the reciprocal axes of the conventional cell.", "The remaining notes are on the crystal's structure and ground state.", "The gap in r²SCAN+rVV10 is typically 20 to 30% too narrow, by our tests."], "values": {"refractive_index_at_long_wavelengths": 1.95, "electronic_permittivity": 3.8, "refractive_index_at_589_nm": 2.01, "refractive_index_at_589_nm_by_polarisation": {"along b": 1.93, "at 16° from a": 2.04, "at 50° from c": 2.06}, "birefringence_at_long_wavelengths": 0.114, "birefringence_at_589_nm": 0.135, "abbe_number": 21, "onset_of_direct_absorption_at_1_per_μm_eV": 3.84, "onset_above_band_gap_eV": 0.29, "onset_of_direct_absorption_at_10_per_μm_eV": 4.33, "direct_absorption_at_589_nm_per_μm": 0, "efficiency_of_an_ideal_solar_cell_0.5_μm_thick_by_direct_absorption_percent": 0.3}, "structure": {"cell": {"a": 13.687, "b": 7.159, "c": 9.911, "beta": 124.47}, "sites": [["Cs", "4i", 0.0798, 0, 0.3576], ["Cs", "4i", 0.2997, 0, 0.1835], ["Ge", "4i", 0.3847, 0, 0.819], ["S", "4g", 0, 0.2659, 0], ["S", "4i", 0.2111, 0, 0.7753], ["S", "4i", 0.3912, 0, 0.6065]], "relaxed_in": "r²SCAN+rVV10", "starting_structure": "a calculated one, made by putting other elements into a structure from the Materials Project or the Crystallography Open Database and relaxing it with the learned potential PET-OMat"}, "ground_state": {"method": "r²SCAN+rVV10", "program": "dft", "energy_above_hull_meV_per_atom": 0, "magnetic_order": "none"}, "notes_on_the_results": {"notes": ["Every transition is moved up by 0.77 eV, which makes the least direct gap 3.65 eV, as in HSE06. The band gap in HSE06 is 3.55 eV, and without phonons nothing is absorbed between the two.", "The transition across r²SCAN+rVV10's least direct gap, at the zone-boundary point k = (1, 0, −0.5), is forbidden or nearly so: its Kane energy 2|p|²/m is under 0.01 eV. The first transition at that point whose mean Kane energy is 1 eV or more lies 2.16 eV higher.", "Some polarisation reaches 1 per μm at 3.78 eV, and at 3.92 eV all of them do, a spread of 0.14 eV. The first polarisation lies at 5° from c and the last along b, 90° apart.", "Up to 11 eV, the mean ε₂, smoothed by 0.1 eV, has peaks of 2.8 at 5.3 eV, 4.6 at 6.3 eV, 7.6 at 7.4 eV and 5.6 at 8.5 eV."]}, "run_times": {"this_property": ["HSE06 single point with band energies (12 atoms, 30 k-points, bands at 5 k-points): 30 s on 16 vCPUs (Intel Xeon).", "r²SCAN+rVV10 single point with independent-particle optics (12 atoms, 45 k-points, 119 bands, k·p interpolation between the k-points): 73 s on 4 vCPUs (AMD EPYC).", "r²SCAN+rVV10 single point with independent-particle optics (12 atoms, 45 k-points, 1 k-point for the optics, 29 empty bands): 37 s on 4 vCPUs (AMD EPYC).", "Together these used 15 vCPU-minutes."]}}